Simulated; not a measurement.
{"formula": "KLa2OsO6", "space_group": "P2_1/c", "property": "electric field gradients and quadrupole couplings", "method": {"name": "r²SCAN", "program": "dft", "known_error": "These runs use the DFT code's usual PAW data, as the ground state did."}, "notes": ["The gradients are for atoms at rest. Vzz is the tensor's principal value of largest size. A coupling is the size of eQVzz/h, for the isotope's tabulated quadrupole moment Q (Stone, IAEA, INDC(NDS)-0833, 2021). A site's number counts its element's sites in the structure's order.", "Spin–orbit coupling is left out, which can move the gradients at and beside Os. In our tests it moved some heavy elements' by next to nothing, and Bi's in Bi₂Se₃ by over half.", "We haven't compared a gradient at Os with measurement, so the known error doesn't cover it.", "The gradients are those of the magnetic state, whose order, uneven filling of the orbitals or slight distortion can give a site a gradient or an asymmetry that the structure's symmetry forbids. Where it makes a site's atoms differ, the largest is given. An NQR line leaves out the hyperfine field of that order, which would split it.", "The gradient at Os depends on how its open d shell is filled, which spin–orbit coupling, left out here, can change. In our tests on four salts of Fe with nearly degenerate d orbitals, the splittings were mostly 1.6 to 3 times too large.", "The remaining notes are on the crystal's structure and ground state.", "With spin–orbit coupling a gap in r²SCAN is usually too narrow, so it needn't be nearer the real one than the gap without.", "The magnetic orders were compared without spin–orbit coupling, which is strong on Os, and can change which is lowest.", "r²SCAN can choose the wrong magnetic order, or give one to a crystal that really has none."], "caution": "The crystal's structure or ground state is in some doubt; see the notes after the results.", "structure": {"cell": {"a": 5.711, "b": 6.254, "c": 10.01, "beta": 123.04}, "sites": [["K", "2a", 0, 0, 0], ["La", "4e", 0.2163, 0.0536, 0.7341], ["Os", "2d", 0.5, 0, 0.5], ["O", "4e", 0.1704, 0.153, 0.4632], ["O", "4e", 0.2562, 0.7458, 0.3981], ["O", "4e", 0.4259, 0.0951, 0.2919]], "relaxed_in": "r²SCAN", "starting_structure": "a guess, made by putting other elements into a known structure and scaling its cell"}, "values": {"sites": {"K": {"Vzz_1e21_V_per_m2": -3.47, "asymmetry": 0.17, "isotope": "39K", "quadrupole_coupling_size_MHz": 5.06, "highest_NQR_line_MHz": 2.54}, "La": {"Vzz_1e21_V_per_m2": -17.3, "asymmetry": 0.77, "isotope": "139La", "quadrupole_coupling_size_MHz": 86.3, "highest_NQR_line_MHz": 17.3}, "Os": {"Vzz_1e21_V_per_m2": -7.47, "asymmetry": 0.34, "Vzz_axis": "towards a neighbouring O", "isotope": "189Os", "quadrupole_coupling_size_MHz": 155, "highest_NQR_line_MHz": 79.2}, "O1": {"Vzz_1e21_V_per_m2": 4.61, "asymmetry": 0.6, "isotope": "17O", "quadrupole_coupling_size_MHz": 2.86, "highest_NQR_line_MHz": 0.807}, "O2": {"Vzz_1e21_V_per_m2": 5.75, "asymmetry": 0.44, "isotope": "17O", "quadrupole_coupling_size_MHz": 3.56, "highest_NQR_line_MHz": 1.03}, "O3": {"Vzz_1e21_V_per_m2": 5.65, "asymmetry": 0.14, "isotope": "17O", "quadrupole_coupling_size_MHz": 3.5, "highest_NQR_line_MHz": 1.05}}}, "ground_state": {"method": "r²SCAN", "program": "dft", "energy_above_hull_meV_per_atom": 39, "magnetic_order": "antiferromagnetic"}, "notes_on_the_results": {"notes": ["By Löwdin's projections in the DFT code, Os's d orbitals hold 5.70 electrons, and dxy + dx²−y² − (dxz + dyz)/2 − dz² is 0.00, with z along the axis of Vzz. These counts move charge from anions to cations, so they compare only between sites with like neighbours, and to about 0.03 electron. A positive imbalance makes Vzz more positive, but uneven p orbitals, which aren't counted, often outweigh it.", "The remaining notes are on the crystal's structure and ground state.", "The crystal's relaxation moved far from the starting structure.", "The ground state's band edges weren't searched for again with spin–orbit coupling, so its gap with that may be too wide.", "Without a U, the gap in r²SCAN of a compound with moments on an open d shell can be several times too narrow."]}, "run_times": {"this_property": ["r²SCAN single point with electric field gradients (40 atoms, 72 k-points, spin-polarised): 61 s on 16 vCPUs (Intel Xeon).", "r²SCAN single point (40 atoms, 72 k-points, spin-polarised): 2.3 min on 16 vCPUs (Intel Xeon).", "Together these used 53 vCPU-minutes."]}}